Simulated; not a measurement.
{"formula": "La2O3", "space_group": "P-3m1", "property": "point defect", "of": {"defect": "O vacancy", "site": ["O", "2d", "1/3", "2/3", 0.6461]}, "method": {"name": "r²SCAN supercell at one k-point, searched from several starting structures in PBEsol, corrected for its size, and set against HSE06's band edges, with the energies of the states that are stable or nearly so from a larger supercell of 120 atoms", "program": "VASP 6.6.1, with our DFT code for the band edges and the permittivity, and pydefect 0.10.1 for the correction", "known_error": "Seven anion vacancies' levels were 0.6 eV from measured ones on average; formation energies were 0.5 eV off for Schottky and Frenkel pairs, nearly all in halides, and a like calculation of neutral oxygen vacancies was 0.8 eV off; those tests had no larger supercell."}, "notes": ["An element's sites are numbered in the order in which the structure lists them. HSE06 often makes so wide a gap too narrow, by a few tenths of an eV or, in the widest, by over 2 eV, so levels may lie further from one edge or both than is given, and one just inside the true gap may be missed. The edges' error also passes into the formation energies of charged states, and of those with a shallow or localised carrier.", "The remaining notes are on the crystal's structure and ground state.", "The gap in r²SCAN is typically 20 to 30% too narrow, by our tests."], "caution": "Some of these results are doubtful; see the notes after them.", "structure": {"cell": {"a": 3.935, "c": 6.126}, "sites": [["La", "2d", "1/3", "2/3", 0.2461], ["O", "1a", 0, 0, 0], ["O", "2d", "1/3", "2/3", 0.6461]], "relaxed_in": "r²SCAN", "starting_structure": "a calculated one from the Materials Project"}, "values": {"host_band_gap_eV": 5.29, "stable_charges": [2, 1, 0], "further_charges_may_be_stable": true, "transition_levels": [{"charges": "+2/+1", "above_valence_band_eV": 3.73, "below_conduction_band_eV": 1.56}, {"charges": "+1/0", "above_valence_band_eV": 4.47, "below_conduction_band_eV": 0.82}], "formation_energy_with_fermi_level_at_valence_band_top_eV": {"+2": -7.43, "+1": -3.71, "0": 0.76}, "formation_energy_with_fermi_level_in_mid_gap_eV": -2.14, "growth_for_these_energies": {"favours_the_defect": "most", "chemical_potentials_from_elements_at_0_K_eV": {"O": -6.14}, "in_equilibrium_with": ["elemental La"]}, "opposite_growth": {"chemical_potentials_from_elements_at_0_K_eV": {"O": -1.1}, "in_equilibrium_with": ["O₂ gas at 1000 K and 1 bar"], "adds_to_formation_energy_eV": 5.04}, "unpaired_electrons": {"+2": 0, "+1": 1, "0": 0}, "capture_of_a_carrier": {"charge_before": 1, "captures": "hole", "zero_phonon_line_eV": 3.73, "relaxation_energy_eV": 1.01, "mean_phonon_energy_meV": 39, "huang_rhys_factor": 26.0, "classical_barrier_to_nonradiative_capture_eV": 1.81, "emission_peak_if_radiative_eV": 2.71, "emission_width_at_300_K_eV": 0.59}}, "ground_state": {"method": "r²SCAN", "program": "our DFT code", "energy_above_hull_meV_per_atom": 0, "magnetic_order": "none"}, "notes_on_the_results": {"notes": ["Charges from +2 to 0 were calculated, in a supercell of 60 atoms whose images lie 10.0 Å apart. There, at one mean-value k-point, away from Γ, VASP relaxed eleven defect structures with PBEsol, and then, with r²SCAN, the best at each charge that the defect held. A relaxation stops, often at its first step in the second functional, once it is predicted to gain under 4 meV more in the first or 8 meV in the second, and that gain is counted. One that runs out of steps may have up to 50 meV left. The size correction (after Kumagai and Oba) uses a static permittivity of 26 to 27 by axis. Each of two sites of O had its own search through the charges. The numbers here are for the site O2, on which the defect costs least in r²SCAN, to within 0.1 eV, in mid-gap.", "Aligned by the mean electrostatic potential, HSE06's valence-band top lies 0.69 eV below r²SCAN's, and its conduction-band bottom 0.36 eV above r²SCAN's, whose gap is 4.24 eV with the supercell's settings. Unless it is said below, a deep level stays put while those edges move, so its depth changes by that edge's shift.", "With r²SCAN, VASP also relaxed the states that are stable or nearly so in a larger supercell, of 120 atoms whose images lie 13.6 Å apart, and corrected them likewise. That changed their energies by −0.04 eV at +2, −0.01 eV at +1 and +0.02 eV at 0. The results include those changes, while the structures, the relaxation that follows a capture and any other state's energy are the first cell's. Counting from the valence-band top, the first cell alone gave (+2/+1) at 3.70 eV; (+1/0) at 4.44 eV.", "At a charge of +2, its 4 nearest La (at first 2.37 to 2.45 Å away) move about 0.2 Å outwards. At a charge of +1, with one unpaired electron and 81% of the atoms' spin on four La, its 4 nearest La (at first 2.37 to 2.45 Å away) move about 0.1 Å outwards. At a charge of 0, its 4 nearest La (at first 2.37 to 2.45 Å away) move about 0.05 Å outwards.", "At a charge of +1 the defect can capture a hole from the valence-band top, which frees 3.73 eV. The atoms then move, by 4.0 amu^½ Å in mass-weighted distance, and give 1.01 eV to phonons, so the emission peaks at 2.71 eV. Of that relaxation, 0.39 eV is the correction for the cell's size, mostly for the ions' polarisation beyond it. The motion and its forces are only those within the cell. By the forces that set off that motion, the phonons' mean energy is 39 meV, and so the Huang–Rhys factor is 26. That makes the band 0.47 eV wide at half its height in the cold, and 0.59 eV at 300 K. The two states' parabolas cross 1.8 eV up, which is the classical barrier to capture without light. Any error in HSE06's gap passes into these energies. Stiff modes rule the phonons' mean energy, so the Huang–Rhys factor is a lower bound. The hole is taken from its band's edge, though by this method it first traps itself in this crystal, by 0.50 eV, which would lower the zero-phonon line by as much. In our tests in GaN, this method's emission peaks were 0.15 to 0.9 eV too low.", "Much of the conduction-band bottom lies on La, whose 4f levels r²SCAN misplaces, so the defect's levels are less sure than usual. No run was made at a negative charge, since the search stops where PBEsol shows no level of the defect's own for more electrons, so such a state isn't ruled out.", "The levels on the other site are only for information, and are from r²SCAN's energies in the first supercell, counted from HSE06's valence-band top. On O1 it costs 0.41 eV more in mid-gap, and has (+2/+1) at 3.18 eV; (+1/0) at 4.23 eV. Another site is within 0.1 eV of the cheapest somewhere in the gap, and its deepest level may differ from the reported site's by over 0.25 eV, so the real crystal may have both sites' levels.", "O₂ is taken as no richer than at 1000 K and 1 bar, and all else is at 0 K. With the Fermi level less than 3.72 eV above the valence-band top its energy is below zero, so it would form until it had pushed the Fermi level back."]}, "run_times": {"this_property": ["Our DFT code, r²SCAN single point (5 atoms, 144 k-points): 5 s on 4 vCPUs (AMD EPYC).", "Our DFT code, HSE06 single point with band energies (5 atoms, 75 k-points, bands at 7 k-points): 27 s on 16 vCPUs (AMD EPYC).", "Our DFT code, r²SCAN single point with band energies (5 atoms, 288 k-points, bands at 4 k-points): 5 s on 4 vCPUs (AMD EPYC).", "Our DFT code, r²SCAN DFPT Γ-point phonons, permittivity and Born charges with their ground state (5 atoms, 144 k-points, further k-points of its own for the field's response): 17 s on 4 vCPUs (AMD EPYC).", "pydefect, finite-size charge corrections, 15 runs: 2 to 3 s each on 4 vCPUs, summing to 31 s.", "Its runs, timed or not, include those on the perfect crystal, and any on an element, but not those behind its hull of competing phases."]}}